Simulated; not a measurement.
{"material": "amorphous SiO₂/largely crystalline HfO₂ with an oxide layer of 75% Ba and 25% Ta", "family": "dipole layers between amorphous silica and largely crystalline hafnia", "design": {"dopant": "Ta", "codopant": "Ba", "share": 75}, "added_cations_1e14_per_cm2": {"Ba": 5.44, "Ta": 1.81}, "method": "Learned potentials made this structure. NEP89 quenched the two films, and PET-MAD relaxed them, and then, with every mass set to 25 u, melted the middle of the stack at 5000 K, held it at 3200 K for 4.5 ps, cooled it to 1400 K in 9 ps and then to 100 K, and relaxed it. r²SCAN at 500 eV (PAW, Γ point, dipole correction) then relaxed it for up to 12 steps, towards 0.12 eV/Å. Atoms tagged 0 stayed where the potentials put them, and those tagged 2 moved as one body. The undoped stacks' and crystalline oxides' values were calculated beforehand in the DFT code, with the same PAW files. A threshold shift is the vacuum step of a blank, which is the same stack with a layer of HfO₂, less this stack's.", "check_against_measurements": "This method missed its check: for six elements, differences between mean shifts were 0.32 V off, where 0.25 was allowed and predicting no change gives 0.44. That supports a large change's direction, and not its size. The other quantities are unchecked. No measured shift was compared for Ba.", "limits": "There is no silicon channel, gate metal or fixed charge, and the layer was put at the interface by hand. The potentials have no explicit long-range electrostatics. PET-MAD's energies favour large dipoles more than r²SCAN's do, so it probably exaggerates differences between layers. The slab's free faces can set its gap. The melt's height is fixed by an assumed volume for each oxide, which the added thickness mostly repeats.", "note": "This is one small glass. Its step scatters from glass to glass by 0.6 to 1.2 V, depending on the layer, so only the mean of many is a prediction. A state's shares are as the DFT code divides it among the atoms, and another division would give other shares.", "zero_of_the_shifts": "The blank only adds HfO₂ to HfO₂, which should shift nothing, yet its vacuum step lies 0.26 ± 0.05 V from that of the stack with no layer, for an unknown cause. So the zero of these shifts is unsure by about that much, and those from the blank were mostly more negative than the measured ones.", "threshold_shift_of_all_cells_V": {"mean": -1.09, "standard_error": 0.079, "cells": 127, "mean_from_the_stack_with_no_layer": -0.825}, "r2SCAN": {"vacuum_step_hafnia_less_silica_eV": -1.073, "slab_gap_eV": 4.327, "highest_filled_state_shares": {"O": 0.95, "Si": 0.0, "Hf": 0.03, "Ta": 0.0, "Ba": 0.02}, "lowest_empty_state_shares": {"O": 0.4, "Si": 0.0, "Hf": 0.6, "Ta": 0.0, "Ba": 0.0}, "threshold_shift_V": -0.545, "largest_force_left_eV_per_angstrom": 0.314, "dopants": {"Ba": {"effective_coordination_number": 5.67, "oxygen_bond_angstrom": 2.724, "share_of_its_oxygens_on_Si": 0.4, "share_of_its_oxygens_on_Hf": 0.44}, "Ta": {"effective_coordination_number": 4.59, "oxygen_bond_angstrom": 1.908, "share_of_its_oxygens_on_Si": 0.22, "share_of_its_oxygens_on_Hf": 0.33}}, "Si_O_Si_bridges": 45, "oxygens_on_one_Si": 6, "O_O_bonds": 0}, "structure_from_the_learned_potentials": {"cell_angstrom": [10.5, 10.5, 30.0], "elements": "O O O O Si O Si O O O O O Si O O Si Si Si O Si Si O O O Si O Si O O Si O O O Si O O O O O Si Si O O Si O O O O O Si Si O O O O O O Si Si O Si O O O Si Si O O Si O O Si O O Hf Hf O O O O O O O O O Hf Hf O Hf O Hf Hf Hf Hf O O Hf O Hf O O O O O O O O Hf Hf O Hf Hf Hf O O O Hf O O O O O O Hf O Hf O O O O O O Hf Hf O O O Hf O O O O Hf Hf Ta O Ba O Ba O O Ba Ba Ba O O O Ba O O O Ta O", "tags": "1011000011011110101110010000111011011111000100010111010000001110010100101121121211222112121112222122121112122222112222212112111112122121111222121111111111111111111", "positions_angstrom": [[5.121, 5.829, 10.237], [8.443, 6.073, 7.956], [5.403, 10.131, 11.974], [4.893, 2.252, 12.146], [9.724, 2.888, 8.438], [2.887, 0.908, 8.142], [4.263, 3.494, 7.11], [10.034, 6.24, 5.946], [0.842, 9.203, 10.224], [1.502, 10.054, 12.739], [4.219, 4.968, 6.443], [0.955, 5.914, 12.563], [3.607, 1.762, 9.345], [7.614, 5.282, 10.446], [2.626, 6.522, 10.717], [7.697, 0.242, 5.967], [3.27, 2.605, 12.101], [8.454, 5.959, 6.323], [6.718, 9.725, 9.96], [2.475, 5.69, 12.09], [4.76, 5.543, 13.959], [3.634, 6.554, 8.305], [2.22, 6.694, 6.14], [9.459, 2.694, 12.247], [1.938, 1.7, 7.056], [7.77, 4.581, 5.733], [6.352, 8.117, 6.227], [4.83, 7.526, 6.082], [9.805, 6.48, 10.494], [5.729, 1.148, 11.284], [7.285, 1.528, 11.357], [3.028, 2.708, 6.354], [8.912, 8.804, 9.109], [8.954, 5.566, 9.453], [8.655, 2.882, 7.25], [9.237, 1.906, 9.635], [6.494, 9.851, 16.06], [2.944, 4.172, 11.881], [2.737, 1.886, 10.719], [8.944, 1.609, 11.211], [7.491, 9.409, 8.61], [9.236, 10.458, 5.524], [0.541, 7.594, 8.041], [0.366, 9.571, 11.752], [6.641, 9.567, 5.495], [3.904, 3.24, 8.702], [10.012, 4.357, 9.072], [6.556, 7.614, 11.525], [6.643, 8.289, 7.81], [5.752, 8.898, 10.936], [6.366, 6.006, 11.236], [4.416, 8.356, 10.203], [7.672, 0.173, 7.601], [10.185, 8.228, 12.382], [0.144, 10.117, 7.808], [0.609, 8.67, 5.64], [5.844, 3.1, 6.939], [0.024, 8.908, 8.889], [0.727, 7.261, 6.441], [7.322, 1.73, 5.415], [10.016, 6.639, 12.119], [2.667, 2.104, 13.495], [5.903, 5.356, 12.677], [1.306, 0.767, 5.883], [0.179, 10.134, 6.178], [3.927, 6.84, 9.832], [0.671, 2.4, 7.856], [9.624, 0.165, 11.624], [3.73, 6.478, 6.707], [7.495, 7.1, 5.681], [5.043, 1.145, 9.801], [7.357, 3.101, 6.322], [7.519, 5.158, 19.916], [7.52, 2.123, 17.377], [7.465, 7.144, 24.157], [0.871, 3.68, 20.436], [10.418, 8.905, 21.022], [8.613, 1.894, 24.585], [2.186, 0.975, 15.735], [8.939, 3.646, 22.772], [7.547, 2.039, 20.242], [2.368, 8.642, 20.22], [3.363, 5.39, 24.582], [0.965, 3.641, 22.579], [0.926, 8.894, 24.537], [1.243, 0.2, 20.467], [9.095, 1.679, 18.55], [8.614, 8.892, 24.585], [6.32, 3.677, 20.476], [6.214, 3.646, 22.572], [1.234, 10.279, 17.098], [3.919, 1.936, 19.12], [1.205, 7.009, 20.494], [7.465, 3.644, 24.158], [3.369, 8.898, 24.581], [6.172, 8.896, 24.526], [4.805, 8.896, 23.052], [3.331, 2.774, 17.352], [10.056, 8.895, 23.063], [3.368, 1.895, 24.581], [10.444, 7.219, 18.947], [3.684, 3.644, 22.764], [5.049, 1.827, 20.941], [5.15, 0.247, 18.854], [2.056, 5.301, 19.825], [3.689, 7.145, 22.772], [2.328, 2.265, 20.343], [4.804, 1.896, 23.051], [7.468, 0.143, 24.158], [0.924, 1.896, 24.54], [10.056, 1.895, 23.064], [2.218, 3.643, 24.162], [6.531, 0.213, 20.42], [0.038, 10.276, 18.922], [8.937, 7.147, 22.767], [6.168, 5.395, 24.529], [2.218, 7.144, 24.162], [6.215, 7.143, 22.57], [0.967, 7.147, 22.578], [5.18, 5.491, 20.975], [3.688, 0.147, 22.765], [9.975, 3.64, 18.937], [0.279, 9.086, 15.946], [2.223, 0.144, 24.163], [2.563, 0.315, 18.863], [6.281, 7.172, 20.367], [5.111, 3.57, 18.947], [10.365, 1.751, 20.815], [7.857, 7.345, 18.867], [0.92, 5.399, 24.53], [10.267, 1.332, 17.007], [8.61, 5.397, 24.581], [4.802, 5.394, 23.054], [3.886, 9.074, 18.92], [6.172, 1.897, 24.525], [7.581, 8.898, 20.868], [10.248, 5.434, 20.954], [9.141, 5.586, 18.795], [5.102, 7.427, 18.709], [8.941, 0.144, 22.772], [0.967, 0.143, 22.582], [6.216, 0.144, 22.572], [9.053, 8.846, 19.514], [10.052, 5.398, 23.057], [6.644, 1.157, 15.984], [4.453, 4.077, 14.569], [7.805, 3.879, 13.687], [9.005, 5.664, 16.873], [0.402, 6.549, 15.372], [3.459, 6.297, 13.252], [5.062, 8.918, 20.857], [7.142, 7.522, 16.357], [3.624, 9.857, 14.259], [10.428, 1.154, 14.271], [2.878, 8.828, 17.216], [5.3, 6.477, 15.117], [7.776, 1.494, 14.597], [3.788, 5.386, 17.724], [7.984, 10.419, 18.879], [9.003, 6.069, 13.201], [1.914, 4.13, 15.529], [3.105, 2.743, 15.439], [4.914, 1.63, 15.433]]}, "structure_after_r2SCAN": {"cell_angstrom": [10.5, 10.5, 30.0], "elements": "O O O O Si O Si O O O O O Si O O Si Si Si O Si Si O O O Si O Si O O Si O O O Si O O O O O Si Si O O Si O O O O O Si Si O O O O O O Si Si O Si O O O Si Si O O Si O O Si O O Hf Hf O O O O O O O O O Hf Hf O Hf O Hf Hf Hf Hf O O Hf O Hf O O O O O O O O Hf Hf O Hf Hf Hf O O O Hf O O O O O O Hf O Hf O O O O O O Hf Hf O O O Hf O O O O Hf Hf Ta O Ba O Ba O O Ba Ba Ba O O O Ba O O O Ta O", "tags": "1011000011011110101110010000111011011111000100010111010000001110010100101121121211222112121112222122121112122222112222212112111112122121111222121111111111111111111", "positions_angstrom": [[5.105, 5.812, 10.275], [8.443, 6.073, 7.956], [5.374, 10.143, 11.94], [4.931, 2.35, 11.976], [9.724, 2.888, 8.438], [2.887, 0.908, 8.142], [4.263, 3.494, 7.11], [10.034, 6.24, 5.946], [0.818, 9.204, 10.237], [1.46, 9.979, 12.772], [4.219, 4.968, 6.443], [0.952, 6.054, 12.592], [3.615, 1.756, 9.314], [7.613, 5.312, 10.4], [2.61, 6.525, 10.699], [7.697, 0.242, 5.967], [3.309, 2.638, 11.992], [8.454, 5.959, 6.323], [6.729, 9.67, 9.972], [2.458, 5.73, 12.089], [4.838, 5.56, 13.885], [3.634, 6.554, 8.305], [2.22, 6.694, 6.14], [9.285, 2.832, 12.207], [1.938, 1.7, 7.056], [7.77, 4.581, 5.733], [6.352, 8.117, 6.227], [4.83, 7.526, 6.082], [9.823, 6.478, 10.489], [5.719, 1.145, 11.217], [7.269, 1.448, 11.243], [3.028, 2.708, 6.354], [8.911, 8.799, 9.098], [8.964, 5.568, 9.449], [8.655, 2.882, 7.25], [9.236, 1.916, 9.623], [6.283, 9.734, 15.759], [2.867, 4.191, 11.892], [2.716, 1.915, 10.654], [8.887, 1.679, 11.194], [7.491, 9.409, 8.61], [9.236, 10.458, 5.524], [0.541, 7.594, 8.041], [0.317, 9.593, 11.755], [6.641, 9.567, 5.495], [3.904, 3.24, 8.702], [10.012, 4.357, 9.072], [6.49, 7.585, 11.599], [6.643, 8.289, 7.81], [5.738, 8.879, 10.941], [6.381, 5.96, 11.247], [4.415, 8.343, 10.182], [7.672, 0.173, 7.601], [10.011, 8.292, 12.335], [0.144, 10.117, 7.808], [0.609, 8.67, 5.64], [5.844, 3.1, 6.939], [0.024, 8.908, 8.889], [0.727, 7.261, 6.441], [7.322, 1.73, 5.415], [9.967, 6.687, 12.112], [2.786, 1.992, 13.342], [5.959, 5.233, 12.661], [1.306, 0.767, 5.883], [0.179, 10.134, 6.178], [3.928, 6.824, 9.834], [0.671, 2.4, 7.856], [9.671, 0.284, 11.626], [3.73, 6.478, 6.707], [7.495, 7.1, 5.681], [5.026, 1.082, 9.737], [7.357, 3.101, 6.322], [7.619, 5.193, 19.383], [7.665, 2.282, 16.99], [7.597, 7.169, 23.615], [1.02, 3.742, 19.891], [10.493, 8.856, 20.461], [8.745, 1.919, 24.043], [2.258, 0.919, 15.518], [9.071, 3.67, 22.23], [7.679, 2.03, 19.792], [2.493, 8.643, 19.694], [3.495, 5.415, 24.041], [1.097, 3.666, 22.037], [1.058, 8.918, 23.996], [1.369, 0.277, 19.986], [9.206, 1.745, 18.136], [8.746, 8.917, 24.043], [6.459, 3.669, 19.943], [6.346, 3.671, 22.031], [1.184, 10.223, 16.736], [4.0, 1.954, 18.645], [1.295, 7.046, 19.953], [7.597, 3.669, 23.617], [3.501, 8.922, 24.04], [6.305, 8.92, 23.984], [4.937, 8.921, 22.51], [3.104, 2.978, 17.142], [10.189, 8.92, 22.521], [3.5, 1.92, 24.039], [10.562, 7.187, 18.353], [3.816, 3.669, 22.222], [5.157, 1.848, 20.412], [5.263, 0.306, 18.28], [2.187, 5.343, 19.3], [3.821, 7.17, 22.23], [2.433, 2.242, 19.916], [4.936, 1.921, 22.51], [7.6, 0.168, 23.616], [1.056, 1.921, 23.998], [10.188, 1.92, 22.522], [2.35, 3.668, 23.62], [6.627, 0.206, 19.881], [0.102, 10.353, 18.507], [9.069, 7.172, 22.225], [6.3, 5.42, 23.987], [2.35, 7.169, 23.621], [6.347, 7.168, 22.029], [1.099, 7.172, 22.036], [5.306, 5.492, 20.409], [3.82, 0.172, 22.223], [10.1, 3.69, 18.422], [0.019, 8.945, 15.872], [2.355, 0.169, 23.622], [2.66, 0.322, 18.364], [6.426, 7.177, 19.81], [5.304, 3.475, 18.378], [10.468, 1.806, 20.289], [7.955, 7.358, 18.237], [1.052, 5.424, 23.988], [10.319, 1.328, 16.561], [8.743, 5.422, 24.04], [4.934, 5.419, 22.512], [3.991, 9.098, 18.394], [6.304, 1.922, 23.984], [7.701, 8.898, 20.282], [10.368, 5.456, 20.414], [9.202, 5.61, 18.239], [5.191, 7.485, 18.266], [9.073, 0.169, 22.231], [1.099, 0.168, 22.041], [6.348, 0.168, 22.03], [9.14, 8.856, 18.904], [10.184, 5.422, 22.516], [6.61, 1.05, 15.886], [4.341, 4.179, 14.574], [7.956, 3.979, 14.156], [9.087, 5.562, 16.309], [0.809, 6.541, 15.353], [3.514, 6.332, 13.209], [5.176, 9.018, 20.316], [7.802, 7.82, 15.275], [3.781, 9.771, 14.224], [10.58, 1.449, 13.979], [2.868, 8.76, 16.723], [5.538, 6.463, 14.981], [7.628, 1.348, 14.423], [4.186, 5.422, 17.298], [8.047, 10.449, 18.291], [8.931, 6.135, 13.179], [1.628, 3.864, 15.051], [3.034, 2.735, 15.25], [4.934, 1.689, 15.405]]}, "run_times": ["melt and quench of 2 cells with the learned potential PET-MAD, 64 runs (163 atoms): 2,052 to 5,131 s each on 4 vCPUs (AMD EPYC, Intel Xeon).", "r²SCAN relaxation, 128 runs (163 atoms): 124 to 1,197 s each on 16 vCPUs (AMD EPYC, Intel Xeon).", "HSE06 single point, 4 runs (163 atoms): 412 to 1,347 s each on 16 vCPUs (AMD EPYC, Intel Xeon)."]}